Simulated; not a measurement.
{"formula": "Cu2ZnGeS4", "space_group": "I-42m", "property": "spin–orbit splittings at the band edges", "method": {"name": "r²SCAN with spin–orbit coupling", "program": "dft", "known_error": "In our tests on 11 semiconductors with no atom heavier than tellurium, r²SCAN's split-off energies were typically 5% under the measured ones (in Carrier and Wei, arXiv:cond-mat/0403409), while its gaps are usually too narrow, and its spin splittings have had only one test against measurement (Sakano et al., arXiv:1205.3005)."}, "notes": ["The bands, and so the gap, were made self-consistent with spin–orbit coupling, with no atom moved.", "The remaining notes are on the crystal's structure and ground state.", "r²SCAN puts Cu's and Ag's filled d levels too high, so such a compound's gap is typically 0.6 to 1.1 eV too narrow, and can close."], "caution": "Some of these results are doubtful; see the notes after them.", "values": {"r²SCAN_gap_without_the_coupling_eV": 0.78, "r²SCAN_gap_with_the_coupling_eV": 0.76, "valence_top_at": "Γ", "conduction_bottom_at": "Γ", "valence_spin_splitting_meV": 0, "valence_spin_splitting_coefficient_α_eV_Å": 0.07, "conduction_spin_splitting_meV": 0, "conduction_spin_splitting_coefficient_α_eV_Å": 0.12}, "measured": ["Measured: band gap 2.25 eV (stannite, 300 K, direct)."], "structure": {"cell": {"a": 5.28, "c": 10.626}, "sites": [["Cu", "4d", 0, 0.5, 0.25], ["Zn", "2a", 0, 0, 0], ["Ge", "2b", 0, 0, 0.5], ["S", "8i", 0.2422, 0.2422, 0.373]], "relaxed_in": "r²SCAN", "starting_structure": "a calculated one from the Materials Project"}, "ground_state": {"method": "r²SCAN", "program": "dft", "energy_above_hull_meV_per_atom": 0, "magnetic_order": "none"}, "notes_on_the_results": {"notes": ["r²SCAN's gap with the coupling, 0.76 eV, is well under HSE06's with spin–orbit coupling, 1.62, which can make the spin splittings many times too large.", "Without the coupling, neither edge is a threefold level that lies clear of the other bands, so no split-off energy is given.", "Spins at the valence edge: the band's two branches lie within 1 meV of each other. Near Γ they part by 2αk, with a linear coefficient α of 0.07 eV Å across [0 0 1] and next to nothing along it. The two branches carry next to no spin.", "Spins at the conduction edge: the band's two branches lie within 1 meV of each other. Near Γ they part by 2αk, with a linear coefficient α of 0.12 eV Å across [0 0 1] and next to nothing along it. The spins turn the opposite way to k as k goes round the point, in Dresselhaus's pattern. Their component along any one axis makes up at most 50% of their squared length, with each direction of k weighted by its splitting squared."]}, "run_times": {"this_property": ["r²SCAN+SOC single point with band energies (8 atoms, 5×5×5 k-mesh, with a search for the band edges): 23 s on 16 vCPUs (AMD EPYC)."]}}